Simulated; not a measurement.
{"material": "amorphous SiO₂/largely crystalline HfO₂ with an oxide layer of 75% Li and 25% Sc", "family": "dipole layers between amorphous silica and largely crystalline hafnia", "design": {"dopant": "Li", "codopant": "Sc", "share": 25}, "added_cations_1e14_per_cm2": {"Li": 5.44, "Sc": 1.81}, "method": "Learned potentials made this structure. NEP89 quenched the two films, and PET-MAD relaxed them, and then, with every mass set to 25 u, melted the middle of the stack at 5000 K, held it at 3200 K for 4.5 ps, cooled it to 1400 K in 9 ps and then to 100 K, and relaxed it. r²SCAN at 500 eV (PAW, Γ point, dipole correction) then relaxed it for up to 12 steps, towards 0.12 eV/Å. Atoms tagged 0 stayed where the potentials put them, and those tagged 2 moved as one body. The undoped stacks' and crystalline oxides' values were calculated beforehand in the DFT code, with the same PAW files. A threshold shift is the vacuum step of a blank, which is the same stack with a layer of HfO₂, less this stack's.", "check_against_measurements": "This method missed its check: for six elements, differences between mean shifts were 0.32 V off, where 0.25 was allowed and predicting no change gives 0.44. That supports a large change's direction, and not its size. The other quantities are unchecked. No measured shift was compared for Li. Measured with Sc alone, in other stacks: −0.05 V for a whole film of its oxide, with fixed charge taken out (Adachi et al., ECS Transactions 11(4), 157, 2007).", "limits": "There is no silicon channel, gate metal or fixed charge, and the layer was put at the interface by hand. The potentials have no explicit long-range electrostatics. PET-MAD's energies favour large dipoles more than r²SCAN's do, so it probably exaggerates differences between layers. The slab's free faces can set its gap. The melt's height is fixed by an assumed volume for each oxide, which the added thickness mostly repeats.", "note": "This is one small glass. Its step scatters from glass to glass by 0.6 to 1.2 V, depending on the layer, so only the mean of many is a prediction. A state's shares are as the DFT code divides it among the atoms, and another division would give other shares.", "zero_of_the_shifts": "The blank only adds HfO₂ to HfO₂, which should shift nothing, yet its vacuum step lies 0.26 ± 0.05 V from that of the stack with no layer, for an unknown cause. So the zero of these shifts is unsure by about that much, and those from the blank were mostly more negative than the measured ones.", "threshold_shift_of_all_cells_V": {"mean": -0.676, "standard_error": 0.066, "cells": 127, "mean_from_the_stack_with_no_layer": -0.414}, "r2SCAN": {"vacuum_step_hafnia_less_silica_eV": -0.698, "slab_gap_eV": 4.053, "highest_filled_state_shares": {"O": 0.93, "Si": 0.0, "Hf": 0.07, "Sc": 0.0, "Li": 0.0}, "lowest_empty_state_shares": {"O": 0.39, "Si": 0.0, "Hf": 0.6, "Sc": 0.0, "Li": 0.0}, "threshold_shift_V": -1.093, "largest_force_left_eV_per_angstrom": 0.261, "dopants": {"Li": {"effective_coordination_number": 3.31, "oxygen_bond_angstrom": 2.015, "share_of_its_oxygens_on_Si": 0.52, "share_of_its_oxygens_on_Hf": 0.71}, "Sc": {"effective_coordination_number": 4.09, "oxygen_bond_angstrom": 2.023, "share_of_its_oxygens_on_Si": 0.44, "share_of_its_oxygens_on_Hf": 0.56}}, "Si_O_Si_bridges": 42, "oxygens_on_one_Si": 12, "O_O_bonds": 0}, "structure_from_the_learned_potentials": {"cell_angstrom": [10.5, 10.5, 28.0], "elements": "O O Si O Si O Si O O O O Si O Si O O Si O O O O O O Si O O O O Si O O O Si Si Si O O Si O O Si O Si O O Si Si O O Si O Si Si O Si Si O O O O O O O O O O O Si O O Si Si Hf O O Hf O Hf Hf O O O O O O Hf O Hf O O O O O Hf Hf O Hf Hf O O Hf Hf O O Hf Hf Hf O O Hf O Hf O O O O O O Hf Hf O O O Hf O Hf O O O O O O O O O O O O Hf O O O Hf Hf Sc O Li Sc O Li Li Li O Li O Li O O", "tags": "11100011000100101010111111001111011110100100110001010000101110011011010122222211221222221121222212211121121121211122221212121121112111112112112111111111111111", "positions_angstrom": [[7.032, 3.55, 10.679], [2.267, 7.173, 12.304], [2.295, 7.553, 10.746], [10.055, 2.446, 9.121], [4.059, 4.326, 6.171], [10.076, 6.903, 7.963], [3.447, 6.822, 13.406], [7.99, 0.759, 12.621], [9.13, 8.247, 6.085], [6.52, 6.773, 7.926], [8.006, 0.011, 6.017], [5.594, 7.899, 11.733], [5.602, 4.932, 6.106], [1.937, 6.441, 5.864], [0.9, 7.507, 9.932], [5.473, 0.71, 6.754], [6.438, 3.54, 14.07], [7.048, 4.171, 8.158], [7.226, 2.215, 14.741], [9.766, 10.467, 7.87], [0.159, 0.807, 12.455], [5.635, 7.896, 10.111], [3.201, 6.599, 9.801], [3.573, 1.713, 9.538], [4.821, 4.847, 9.776], [7.114, 7.874, 12.302], [3.003, 5.303, 5.325], [2.064, 6.485, 7.489], [9.318, 0.129, 11.884], [7.672, 4.391, 13.425], [5.016, 2.486, 9.292], [4.814, 6.691, 12.463], [3.913, 1.186, 6.598], [8.527, 7.753, 11.434], [6.028, 3.789, 9.44], [2.758, 9.096, 10.598], [5.224, 2.88, 13.131], [9.46, 9.825, 6.38], [9.027, 6.291, 11.825], [7.665, 1.368, 8.211], [1.809, 9.397, 6.121], [8.173, 7.897, 9.852], [6.841, 5.403, 7.103], [6.835, 9.361, 8.13], [9.009, 0.424, 10.34], [0.836, 3.16, 10.019], [6.793, 7.977, 8.985], [0.389, 10.054, 5.596], [3.007, 0.001, 5.888], [3.568, 10.047, 11.61], [3.948, 2.685, 5.879], [3.294, 5.101, 9.159], [1.074, 7.456, 8.324], [0.328, 6.162, 5.558], [9.141, 1.09, 8.886], [9.542, 6.713, 6.436], [0.912, 10.331, 14.754], [3.537, 4.511, 7.652], [4.183, 0.743, 10.702], [4.857, 9.262, 12.145], [1.811, 4.427, 9.507], [3.166, 1.264, 8.043], [1.465, 8.93, 7.684], [10.47, 3.653, 11.278], [3.131, 5.373, 14.024], [2.218, 7.992, 5.359], [2.694, 0.044, 12.843], [7.382, 0.674, 14.14], [8.254, 5.712, 6.323], [2.12, 2.114, 10.198], [6.946, 0.243, 7.26], [1.41, 0.795, 13.544], [9.884, 8.596, 22.237], [2.88, 2.099, 20.668], [8.129, 4.503, 22.664], [8.132, 0.688, 21.149], [9.878, 2.101, 20.665], [4.631, 0.688, 21.152], [5.876, 7.528, 18.496], [8.488, 0.05, 15.132], [2.88, 7.346, 20.652], [1.132, 9.74, 22.669], [8.282, 5.042, 19.048], [8.135, 9.745, 22.67], [9.882, 4.819, 20.849], [6.382, 8.597, 22.241], [6.38, 10.073, 20.86], [1.133, 5.934, 21.132], [5.597, 7.833, 16.542], [1.371, 3.019, 18.373], [4.628, 9.744, 22.675], [9.467, 2.529, 17.329], [9.887, 7.347, 20.649], [2.882, 3.352, 22.25], [6.381, 3.355, 22.245], [8.13, 2.059, 22.621], [2.828, 4.342, 18.557], [9.88, 3.353, 22.247], [9.883, 10.073, 20.853], [3.734, 8.036, 14.47], [3.614, 3.449, 14.366], [8.488, 6.544, 17.064], [4.633, 2.057, 22.625], [4.826, 5.814, 19.047], [5.001, 9.364, 15.535], [1.132, 0.688, 21.147], [10.124, 4.034, 18.606], [7.897, 7.972, 18.445], [1.132, 7.298, 22.608], [9.697, 9.244, 18.838], [1.132, 4.497, 22.665], [9.996, 8.921, 15.514], [10.154, 7.794, 17.432], [4.246, 0.744, 19.02], [6.382, 4.82, 20.844], [8.134, 7.304, 22.603], [6.377, 2.099, 20.665], [2.884, 4.817, 20.851], [2.984, 9.628, 18.542], [8.132, 5.937, 21.13], [8.506, 7.465, 15.315], [4.633, 4.501, 22.666], [9.836, 10.242, 17.107], [2.881, 8.595, 22.24], [0.888, 7.602, 15.163], [8.11, 1.001, 17.135], [1.127, 2.054, 22.622], [4.606, 8.734, 19.167], [8.302, 0.262, 19.006], [6.785, 2.552, 17.66], [6.384, 7.35, 20.651], [2.882, 5.257, 16.866], [1.091, 5.551, 18.992], [6.254, 0.164, 16.768], [1.054, 10.317, 19.047], [5.506, 4.374, 15.064], [4.635, 7.303, 22.603], [3.642, 10.332, 16.625], [6.357, 4.257, 18.656], [2.882, 10.071, 20.856], [2.385, 8.166, 17.403], [4.554, 3.327, 18.557], [4.632, 5.936, 21.13], [4.888, 1.593, 17.391], [1.364, 6.625, 16.858], [6.002, 10.384, 14.134], [7.86, 6.443, 13.728], [8.658, 4.356, 11.635], [3.769, 2.497, 16.036], [2.237, 8.905, 15.391], [9.591, 3.587, 15.784], [0.614, 1.337, 17.71], [1.969, 2.286, 13.867], [5.832, 2.006, 11.512], [6.643, 5.644, 17.244], [4.87, 5.823, 16.133], [9.952, 5.124, 16.858], [9.41, 8.998, 12.031]]}, "structure_after_r2SCAN": {"cell_angstrom": [10.5, 10.5, 28.0], "elements": "O O Si O Si O Si O O O O Si O Si O O Si O O O O O O Si O O O O Si O O O Si Si Si O O Si O O Si O Si O O Si Si O O Si O Si Si O Si Si O O O O O O O O O O O Si O O Si Si Hf O O Hf O Hf Hf O O O O O O Hf O Hf O O O O O Hf Hf O Hf Hf O O Hf Hf O O Hf Hf Hf O O Hf O Hf O O O O O O Hf Hf O O O Hf O Hf O O O O O O O O O O O O Hf O O O Hf Hf Sc O Li Sc O Li Li Li O Li O Li O O", "tags": "11100011000100101010111111001111011110100100110001010000101110011011010122222211221222221121222212211121121121211122221212121121112111112112112111111111111111", "positions_angstrom": [[7.044, 3.426, 10.645], [2.308, 6.93, 12.303], [2.29, 7.445, 10.782], [10.055, 2.446, 9.121], [4.059, 4.326, 6.171], [10.076, 6.903, 7.963], [3.548, 6.484, 13.314], [8.066, 0.444, 12.585], [9.13, 8.247, 6.085], [6.52, 6.773, 7.926], [8.006, 0.011, 6.017], [5.595, 7.815, 11.706], [5.602, 4.932, 6.106], [1.937, 6.441, 5.864], [0.912, 7.43, 9.933], [5.473, 0.71, 6.754], [6.432, 3.097, 14.065], [7.048, 4.171, 8.158], [7.196, 1.748, 14.663], [9.766, 10.467, 7.87], [0.224, 0.585, 12.507], [5.621, 7.945, 10.086], [3.223, 6.571, 9.782], [3.581, 1.641, 9.549], [4.847, 4.801, 9.768], [7.121, 7.777, 12.254], [3.003, 5.303, 5.325], [2.064, 6.485, 7.489], [9.413, -0.08, 11.844], [7.614, 4.021, 13.397], [5.015, 2.431, 9.317], [4.863, 6.502, 12.292], [3.913, 1.186, 6.598], [8.52, 7.584, 11.403], [6.038, 3.732, 9.429], [2.651, 9.024, 10.756], [5.147, 2.576, 13.172], [9.46, 9.825, 6.38], [8.939, 6.09, 11.808], [7.665, 1.368, 8.211], [1.809, 9.397, 6.121], [8.173, 7.794, 9.828], [6.841, 5.403, 7.103], [6.835, 9.361, 8.13], [9.125, 0.363, 10.325], [0.868, 3.095, 10.044], [6.793, 7.977, 8.985], [0.389, 10.054, 5.596], [3.007, 0.001, 5.888], [3.577, 9.99, 11.647], [3.948, 2.685, 5.879], [3.317, 5.062, 9.173], [1.074, 7.456, 8.324], [0.328, 6.162, 5.558], [9.141, 1.09, 8.886], [9.542, 6.713, 6.436], [1.088, 9.852, 14.652], [3.537, 4.511, 7.652], [4.206, 0.594, 10.629], [4.816, 9.137, 12.188], [1.851, 4.361, 9.54], [3.166, 1.264, 8.043], [1.465, 8.93, 7.684], [10.521, 3.524, 11.334], [3.276, 5.027, 13.907], [2.218, 7.992, 5.359], [2.827, 0.21, 12.861], [7.536, 0.244, 14.116], [8.254, 5.712, 6.323], [2.139, 2.035, 10.227], [6.946, 0.243, 7.26], [1.431, 0.578, 13.647], [10.269, 7.761, 22.135], [3.265, 1.264, 20.566], [8.514, 3.668, 22.562], [8.518, -0.146, 21.046], [10.263, 1.266, 20.563], [5.016, -0.146, 21.05], [6.288, 6.808, 18.421], [8.751, -0.322, 15.047], [3.266, 6.512, 20.55], [1.517, 8.906, 22.567], [8.669, 4.267, 18.943], [8.52, 8.91, 22.568], [10.267, 3.984, 20.747], [6.768, 7.763, 22.139], [6.766, 9.239, 20.757], [1.519, 5.1, 21.03], [5.939, 7.149, 16.465], [1.745, 2.241, 18.28], [5.014, 8.909, 22.572], [9.883, 1.795, 17.244], [10.272, 6.512, 20.547], [3.268, 2.517, 22.148], [6.766, 2.52, 22.143], [8.515, 1.224, 22.519], [3.162, 3.558, 18.388], [10.265, 2.518, 22.145], [10.268, 9.238, 20.751], [3.952, 7.627, 14.416], [3.638, 3.14, 14.712], [8.917, 5.834, 16.908], [5.018, 1.222, 22.523], [5.197, 5.079, 18.898], [5.326, 8.726, 15.533], [1.517, -0.147, 21.045], [10.488, 3.312, 18.471], [8.308, 7.223, 18.34], [1.517, 6.464, 22.505], [10.06, 8.466, 18.725], [1.517, 3.662, 22.563], [10.264, 8.36, 15.336], [10.564, 7.043, 17.323], [4.622, -0.055, 18.945], [6.767, 3.985, 20.742], [8.52, 6.47, 22.501], [6.762, 1.265, 20.563], [3.269, 3.982, 20.749], [3.376, 8.806, 18.492], [8.518, 5.103, 21.028], [8.824, 6.87, 15.208], [5.018, 3.666, 22.564], [10.137, 9.496, 16.993], [3.267, 7.761, 22.138], [1.249, 7.157, 15.056], [8.457, 0.334, 17.092], [1.513, 1.219, 22.52], [5.019, 7.97, 19.15], [8.681, -0.506, 18.924], [7.134, 1.859, 17.573], [6.769, 6.515, 20.549], [3.074, 4.281, 16.514], [1.511, 4.763, 18.874], [6.589, -0.534, 16.754], [1.436, 9.509, 18.921], [5.588, 3.87, 15.196], [5.02, 6.469, 22.501], [3.912, 9.611, 16.607], [6.728, 3.566, 18.524], [3.267, 9.237, 20.754], [2.885, 7.258, 17.379], [4.912, 2.602, 18.525], [5.017, 5.101, 21.028], [5.216, 0.887, 17.362], [1.719, 5.968, 16.612], [6.294, 9.752, 14.14], [7.924, 6.052, 13.681], [8.653, 4.124, 11.662], [4.053, 1.737, 16.015], [2.544, 8.55, 15.327], [10.775, 2.695, 15.615], [0.993, 0.56, 17.649], [1.693, 2.046, 14.342], [5.712, 1.943, 11.477], [7.078, 4.981, 17.147], [5.302, 5.386, 16.106], [10.392, 4.406, 16.717], [9.507, 8.778, 11.945]]}, "run_times": ["melt and quench of 2 cells with the learned potential PET-MAD, 64 runs (158 atoms): 2,094 to 6,253 s each on 4 vCPUs (AMD EPYC, Intel Xeon).", "r²SCAN relaxation, 127 runs (158 atoms): 86 to 1,004 s each on 16 vCPUs (AMD EPYC, Intel Xeon).", "HSE06 single point, 4 runs (158 atoms): 359 to 595 s each on 16 vCPUs (AMD EPYC, Intel Xeon)."]}